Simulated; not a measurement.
{"formula": "Dy3Ni6Al2", "space_group": "Im-3m", "property": "phonon-limited electrical resistivity", "method": {"name": "Harmonic phonons and their coupling to the electrons by linear response in r²SCAN, without spin–orbit coupling, and then the Boltzmann equation, whose result our own script scales to the converged plasma energy", "program": "our DFT code", "known_error": "In our tests it gave 0.35 to 1.6 times the measured resistivities of 37 compounds, and typically 0.85 times, but no crystal in those tests has 4f moments."}, "notes": ["The mesh of phonons stands for a supercell 15 Å wide. The electrons' smearing of 0.4 eV, with which the phonons were calculated, can hide a weak charge-density wave. For the sums over the Fermi surface, the phonons and their coupling were interpolated onto a much denser mesh.", "The wire is a square one along an edge of the cubic cell, whose walls scatter every electron diffusely. Wires in other directions may differ: in our two tests on cubic metals, they gave up to 7% more in NiAl, and about twice as much in ReO₃.", "The 4f moments of Dy, which would scatter the carriers too, are left out.", "In our tests on 20 superconductors, λ in r²SCAN was typically 1.5 times the value inferred from experiment.", "The remaining notes are on the crystal's structure and ground state.", "Dy is calculated as trivalent, with its 4f electrons held in the core, so their moment and levels are left out. Its PAW file is pslibrary's, regenerated with an added f projector that was set by agreement with VASP."], "values": {"resistivity_300K_microohm_cm": 70, "resistivity_rise_300K_percent_per_K": 0.37, "resistivity_77K_microohm_cm": 10, "resistivity_of_8nm_wire_along_best_of_three_axes_300K_microohm_cm": 100, "current_weighted_mean_free_path_300K_nm": 4.6, "drude_lifetime_300K_fs": 15, "electronic_thermal_conductivity_by_wiedemann_franz_300K_W_per_m_K": 10, "plasma_energy_eV": 2.2, "root_mean_square_fermi_speed_1e6_m_per_s": 0.23, "states_of_both_spins_at_fermi_level_per_eV_per_atom": 0.54, "electron_phonon_coupling_lambda": 0.33, "transport_electron_phonon_coupling": 0.3, "phonon_energy_below_which_half_of_the_transport_coupling_lies_meV": 18, "phonon_energy_below_which_half_of_the_resistivity_at_77K_lies_meV": 13}, "structure": {"cell": {"a": 8.849}, "sites": [["Dy", "12e", 0.2942, 0, 0], ["Ni", "24h", 0, 0.334, 0.334], ["Al", "8c", 0.25, 0.25, 0.25]], "relaxed_in": "r²SCAN", "starting_structure": "a measured one from the Crystallography Open Database"}, "ground_state": {"method": "r²SCAN", "program": "our DFT code", "energy_above_hull_meV_per_atom": 0, "magnetic_order_without_4f_moments": "none"}, "notes_on_the_results": {"notes": ["In μΩ cm, the resistivity is 1207 times the transport coupling, λ_tr, over the square of the plasma energy in eV, times 0.95 for how fully 300 K excites the phonons, and times 0.95 for the rest: the current favours the states that scatter least, and the bands change within kT of the Fermi level. The rise with temperature and the value at 77 K are by Ziman's formula, which at 77 K lay 10 to 80% above the full Boltzmann equation in our tests.", "The mean free path isn't scaled to the converged plasma energy, and its convergence with the mesh for the Fermi surface wasn't checked. With an eighth of the points on the mesh for the Fermi surface, the resistivity comes out within 1%, and the wire's differs by under 1%. The density of states on the mesh for the Fermi surface is 6% below the converged one, so λ is probably about as much too low. The figure that is given for the states at the Fermi level is the converged one, and not the mesh's. There were 2 runs, in which the phonons' mesh, the k-points and the Fermi surface's mesh stood for supercells of the following widths. At 15, 31 and 92 Å, the Fermi surface wasn't well resolved, and λ was 0.33. The run at 15, 31 and 123 Å gave this result. The phonons' own mesh wasn't refined."]}, "run_times": {"this_property": ["Our DFT code, r²SCAN single point, 2 runs (22 atoms): 19 s (3×3×3 k-mesh) and 52 s (7×7×7 k-mesh) on 4 vCPUs (Intel Xeon).", "Our DFT code, r²SCAN relaxation (22 atoms, 5×5×5 k-mesh, 2 steps): 10 s on 16 vCPUs (Intel Xeon).", "Our DFT code, r²SCAN DFPT electron–phonon coupling with its ground state, Boltzmann resistivity and Eliashberg equations, 2 runs (22 atoms, 4×4×4 k-mesh, 2×2×2 q-mesh): 26 min (12×12×12 fine k- and q-mesh) and 30 min (16×16×16 fine k- and q-mesh) on 60 vCPUs (Intel Xeon).", "Together these used 56 vCPU-hours."]}}